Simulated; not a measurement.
{"formula": "NaBS2", "space_group": "R-3c", "property": "point defect", "of": {"defect": "interstitial B"}, "method": {"name": "r²SCAN supercell at one k-point, searched from several starting structures in PBEsol, corrected for its size, and set against HSE06's band edges", "program": "VASP 6.6.1, with our DFT code for the band edges and the permittivity, and pydefect 0.10.1 for the correction"}, "notes": ["Charges from +3 to −3 were calculated, in a supercell of 48 atoms whose images lie 10.0 Å apart. There, at one mean-value k-point, away from Γ, VASP relaxed 14 defect structures with PBEsol, and then, with r²SCAN, the best at each charge that the defect held. A relaxation stops, often at its first step in the second functional, once it is predicted to gain under 4 meV more in the first or 8 meV in the second, and that gain is counted. One that runs out of steps may have up to 50 meV left. The size correction (after Kumagai and Oba) uses a static permittivity of 7.4 to 9.5 by axis.", "Each charge's spin was chosen at a k-point that splits degenerate levels, and in PBEsol unless another came close there, so a higher one may be the true one. Only its likeliest places were calculated, so a lower one may have been missed. Only the nearest neighbours are listed, so longer bonds may be left out.", "The remaining notes are on the crystal's structure and ground state.", "The gap in r²SCAN is typically 20 to 30% too narrow, by our tests."], "caution": "Some of these results are doubtful; see the notes after them.", "values": {"stable_charges": null, "transition_levels": null, "formation_energy_with_fermi_level_at_valence_band_top_eV": null, "formation_energy_with_fermi_level_in_mid_gap_eV": null}, "structure": {"cell": {"a": 15.09, "c": 7.475}, "sites": [["Na", "18e", 0.4624, 0, 0.25], ["B", "18e", 0.1182, 0, 0.25], ["S", "18e", 0.2354, 0, 0.25], ["S", "18e", 0.8764, 0, 0.25]], "relaxed_in": "r²SCAN", "starting_structure": "a measured one from the Crystallography Open Database"}, "ground_state": {"method": "r²SCAN", "program": "our DFT code", "energy_above_hull_meV_per_atom": 3, "magnetic_order": "none"}, "notes_on_the_results": {"notes": ["The band edges are HSE06's, by our DFT code, 3.5 eV apart. Aligned by the mean electrostatic potential, HSE06's valence-band top lies 0.42 eV below r²SCAN's, and its conduction-band bottom 0.21 eV above r²SCAN's, whose gap is 2.87 eV with the supercell's settings. Unless it is said below, a deep level stays put while those edges move, so its depth changes by that edge's shift.", "The defect's levels aren't settled, since at a charge of +3 and 0 the whole cell rearranged. Started from the same rearrangement, the perfect supercell gains nothing that matters in PBEsol, so the rearrangement is the defect's own, and reaches too far for this cell.", "The study goes on without counting those runs of the defect, so none of the numbers below is settled. As the Fermi level rises through the gap, the defect's charge goes from +2 to +1, then −2, then −3. (+2/+1) lies 1.25 eV above the valence-band top and 2.24 eV below the conduction-band bottom. (+1/−2) lies 1.76 eV above the valence-band top and 1.73 eV below the conduction-band bottom. It takes more than one electron at once (negative U), and there the charge 0 lies 0.48 eV higher with its electron self-trapped (and its self-interaction taken out) and −1 lies 0.49 eV higher. (−2/−3) lies 3.04 eV above the valence-band top and 0.45 eV below the conduction-band bottom.", "At a charge of +2, with one unpaired electron and 70% of the atoms' spin on one B, it has 2 S at 1.77 Å, and one S atom has moved 0.8 Å off its site. At a charge of +1, it has 2 S at 1.85 to 1.87 Å, and one S atom has moved 1.0 Å off its site. At a charge of −2, with one unpaired electron and 31% of the atoms' spin on one B, it has 3 B at 1.72 to 1.77 Å and 1 S at 1.98 Å, and one B atom has moved 0.7 Å towards it. At a charge of −3, it has 3 B at 1.70 to 1.74 Å.", "Formation energy, not settled: 4.30 eV with the Fermi level in mid-gap (1.31 eV at the valence-band top and 0.40 eV at the conduction-band bottom), under the conditions of growth that favour the defect most, with a chemical potential, counted from the element at 0 K, of −0.36 eV for B, in equilibrium with solid Na₃BS₃ from the Materials Project, solid Na₃B₅S₉ from the Materials Project and solid Na₄B₉S₉ (structure by analogy). Under the conditions that favour it least, it costs 1.07 eV more. These energies put the crystal 3 meV per atom above its competing phases of other formulas, which is within the functional's error, so it is taken as level with them, which narrows the chemical potentials' range or fixes them.", "At a charge of −1 the defect can capture an electron from the conduction-band bottom, which frees 2.22 eV. Its luminescence isn't settled, since its levels aren't, so these numbers are only for information. The atoms then move, by 15.0 amu^½ Å in mass-weighted distance, and give 2.42 eV to phonons, which is more than that, so it gives off no light. Of that relaxation, 0.10 eV is the correction for the cell's size, mostly for the ions' polarisation beyond it. The motion and its forces are only those within the cell. By the forces that set off that motion, the phonons' mean energy is 19 meV, and so the Huang–Rhys factor is 126. The two states' parabolas cross 0.00 eV up, which is the classical barrier to capture without light. Any error in HSE06's gap passes into these energies. This capture is at the level (−1/−2), 1.27 eV above the valence-band top and 2.22 eV below the conduction-band bottom. That isn't among the levels above, since the state at a charge of −1 misses being stable by 0.49 eV where it comes nearest. In that state, it has 2 B at 1.67 to 1.74 Å and 1 S at 2.01 Å, and 2 B atoms have moved 0.9 to 1.1 Å towards it.", "At a charge of +3, 0 and −3 at least one starting structure didn't settle, or rearranged the whole cell, and is left out. Not every starting structure settled in the search for a distortion that traps an electron at a charge of +1, so a lower state at a charge of 0 may have been missed.", "These further numbers aren't settled. States at a charge of +3 and 0 aren't counted, since the whole cell rearranged. If they are counted, then by r²SCAN's own states, at +3, +2, +1, 0, −1, −2 and −3, without the trapped one, (+3/0) lies 1.56 eV above the valence-band top, and (0/−2) lies 1.54 eV below the conduction-band bottom. The formation energy in mid-gap is then 3.94 eV, under the conditions of growth that favour the defect most. At a charge of 0 the search for a trapped electron found one that is bound by 2.08 eV, but its level reached the gap's other edge, where this method can't follow it. The distortion that traps the electron costs 0.43 eV, so that its light would peak at 0.98 eV."], "on_the_method": {"known_error": "This sort of defect wasn't checked systematically, but donors' levels deeper than 0.1 eV were 0.4 eV from measured ones on average, and anion vacancies' 0.6 eV; formation energies were 0.5 eV off for Schottky and Frenkel pairs, nearly all in halides, and a like calculation of neutral oxygen vacancies was 0.8 eV off."}}, "run_times": {"this_property": ["Our DFT code, r²SCAN single point (24 atoms, 3×3×3 k-mesh): 10 s on 4 vCPUs (Intel Xeon).", "Our DFT code, HSE06 single point with band energies (24 atoms, 3×3×3 k-mesh, bands at 2 k-points): 94 s on 16 vCPUs (Intel Xeon).", "Our DFT code, r²SCAN single point with band energies (24 atoms, 54 k-points, bands at 4 k-points): 15 s on 4 vCPUs (Intel Xeon).", "Our DFT code, r²SCAN DFPT Γ-point phonons, permittivity and Born charges with their ground state (24 atoms, 32 k-points, further k-points of its own for the field's response): 1.8 min on 16 vCPUs (Intel Xeon).", "pydefect, finite-size charge corrections, 28 runs: 2 to 5 s each on 4 vCPUs, summing to 79 s.", "Its runs, timed or not, include those on the perfect crystal, and any on an element, but not those behind its hull of competing phases."]}}